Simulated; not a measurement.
{"title": "A matched pair for the selective deposition of Ru: RuO₄, with no inhibitor, on NiSi(010) and on SiO₂", "precursor": "RuO₄ [ruthenium tetroxide]", "co-reactant": "H₂ [hydrogen]", "series": ["Selective deposition: RuO₄ [ruthenium tetroxide], with no inhibitor, on two surfaces. The first is each member in turn, and the second is amorphous SiO₂ with 4.1 OH per nm²", "Selective deposition: each precursor, with no inhibitor, on two surfaces. The first is bare NiSi(010), in the setting Pnma, whose b is the shortest axis, and the second is amorphous SiO₂ with 4.1 OH per nm²"], "method": "Plane-wave PAW DFT, on periodic slabs. Learned potentials quenched any glass and proposed the poses and paths, and r²SCAN+rVV10 refined the lowest, so it gives the structures, bond lengths and charges. The other functionals' energies are single points on those structures, with hybrids only where the slab has a gap. A lower pose or path may exist, and only a few sorts of first reaction were searched.", "known_errors": "Such calculations failed our test of whether they predict a measured selectivity. A kinetic rule, which we fixed beforehand, turned their energies into a call of growth on one surface, on the other, or with no selectivity. It was right for 22 of 50 published cases (44%), where always saying “no selectivity” is right for 25. Of the 25 selective cases it got 6 and had 3 backwards, and it called 9 of the other 25 selective. Where all the functionals agreed it was right for 19 of 38. On 24 further cases it got 11, as does that same guess. This tests the slabs, the energies and that rule together, and says nothing of any one energy's accuracy. The simpler comparisons of rates that are given here weren't tested themselves, and neither they nor the methods' agreement should be read as a forecast of whether or where a film grows. Each surface is one small, ideal patch, which is taken to stay as it is. A rate is that of the most reactive site that was found, however scarce, so a face with few such sites can seem as reactive as one with many. Steps, grain boundaries, dirt, later reactions, the precursor's decomposition in the gas and the growth of nuclei are left out, so a ratio of first steps' rates isn't a film's selectivity. This method's transition states missed our check against measurements: r²SCAN+rVV10 put 18 of 19, mostly of small molecules on silicon and metals, lower against the gas than experiments do, and was off by 0.38 eV on average (76% of their mean size, or 3.7 decades in a rate at 250 °C), and rev-vdW-DF2 by 0.30 eV (59%). A second check judged r²SCAN+rVV10's mean errors by pass marks that we fixed beforehand. Its measurements are mostly of small molecules, and its desorptions mostly of weakly bound ones, near 200 K. The 55 free-energy barriers to desorption from metals were 22% off, mostly too high, which passes, but is no better than guessing one value for all (rev-vdW-DF2 was 30% off, mostly too low, and misses). Without Au and Ag r²SCAN+rVV10's error is 32%, which would miss. The 31 on bare oxides and graphite were 18% off, which passes (rev-vdW-DF2 was 29% off, and misses). The 20 prefactors of desorption were 1.5 decades off, mostly too high, which only just passes, but is no better than guessing one value for all. The 16 free-energy barriers to a first reaction on metals were 26% off, mostly too low, which misses (rev-vdW-DF2 was 26% off, mostly too low, and misses). The 14 free-energy barriers to a layer's decomposition on metals were 51% off, mostly too high, which misses, and is no better than guessing one value for all (rev-vdW-DF2 was 50% off, and misses). The worst was four times too high, in a perfect layer that left its fragments no free site, and 3 more layers gave no value. The 10 chances that a precursor reacts at a collision were 4.2 decades off, too high in 8, which misses, and is no better than guessing one value for all (rev-vdW-DF2 was 4.0 decades off, too high in 8, and misses). About half of those references are our estimates from the dose that saturates a face, whereas the calculation is for its best site. The 12 chances that H₂ or CH₄ reacts at a collision with a metal were 1.6 decades off, too high in 12, which passes (rev-vdW-DF2 was 1.0 decades off, too high in 10, and passes). The 43 full layers' densities were 27% off, which misses. On metals the outcome was right for 42 of 43 molecules that react on heating, and 18 of 27 that leave whole, which misses. Another 5 of its slowest cases hadn't ended. No rate was checked for a precursor of Mo, Ru or Hf, on a native oxide, or for any precursor on a layer. The NiSi(010) slab isn't in its lowest form. The values here count from the slab as it was prepared, unless they say otherwise. We didn't test whether a state has taken a lower form. The SiO₂ slab isn't in its lowest form. The values here count from the slab as it was prepared, unless they say otherwise.", "definitions": "Energies are electronic ones, in eV, with no zero-point term. A binding energy, a top and a reaction energy count from the surface and the molecule apart, and are negative where they lie lower. A reaction's top is its highest saddle, or what stands in for one, and its products may lie higher still. Its barrier is that top above the whole molecule's bound state, as it's given. No barrier was searched between that state and the gas or a path's start, so the desorption barrier is taken as the binding's size. A reaction's values are those of the site where its path was followed, and its product may lie lower at another. A table of the fastest reaction's rates takes each method's own fastest at each temperature. A star marks what is bound to the surface, and ·H a molecule or ligand that has taken up a hydrogen.", "rates": {"about": "Rates are by transition-state theory, from each named method's energies on r²SCAN+rVV10's structures, with a value for each temperature. The spread is the range of the methods' logarithms. rev-vdW-DF2 and optB88-vdW are close kin, so their agreement shows little. Gases are ideal, with their translation, rigid rotation, symmetry number and spin. Calculated vibrations are r²SCAN+rVV10's harmonic ones, of the whole molecule and of the surface's light atoms that it engages. A small imaginary one counts as real, and any under 50 cm⁻¹ is raised to that. Every site is taken to cover 0.2 nm², to match the calculated one, to ignore its neighbours and to trap each molecule that strikes it while it's empty. Desorption follows from that by detailed balance. “At once” marks a constant over kT/h, about 10¹³ s⁻¹, where this theory fails and no spread is given. A reaction's rate is how fast an unreacted site is converted for good, if that were its only reaction. A product can fall back until its by-product leaves, or until a further step uses it up, which is assumed to take a second. Only the time that a site spends unreacted is counted, so a rate can exceed that step's. An H atom that splits off an arriving molecule on a metal is assumed not to return. The rate includes the wait for a molecule, so it can't exceed the collisions, and methods that all reach that limit may still differ on the barrier. Tunnelling, other conformers and a weakly bound molecule's free gliding are left out, so the spread isn't the whole error. These are single steps on an ideal face, and not rates of growth.", "celsius": [150, 250, 350], "pressures_Pa": {"precursor": 10, "co-reactant": 100}}, "surfaces": {"NiSi(010)": {"is": "bare NiSi(010), in the setting Pnma, whose b is the shortest axis", "note": "This five-layer slab takes a (1×2) distortion of up to 0.5 Å, which is calculated and not a measured one, and an adsorbate can change it.", "work_function_eV": {"r²SCAN+rVV10": 4.78}}, "SiO₂": {"is": "amorphous SiO₂ with 4.1 OH per nm²", "note": "This is one patch of 1.5 nm² of one glass, whose sites differ from each other and from other patches'. It has strained small rings, and hollows about 5 Å deep.", "slab's_band_edges_from_the_vacuum_eV": {"r²SCAN+rVV10": {"highest_filled": -8.15, "lowest_empty": -1.93}, "HSE06-D3(BJ)": {"highest_filled": -9.09, "lowest_empty": -1.75}}}}, "precursor_on_the_clean_surfaces": {"NiSi(010)": {"cell": "1.13 nm², 80 atoms before the gas, 3×3 k-points and 540 eV", "doubts": ["Some of these results are doubtful; see the notes after them."], "whole_molecule": {"held_by": "3 bonds between its O and the face's Si, 1 bond between its O and the face's Ni and 1 bond between its Ru and the face's Si", "shortest_distances_Å": {"its O to the face's Si": 1.6, "its O to the face's Ni": 1.84, "its Ru to the face's Si": 2.56}, "its_most_stretched_bond": "Ru–O, by 23%", "bader_charge_of_the_bound_molecule_e": -3.51, "binding_energy_eV": {"r²SCAN+rVV10": -7.8, "rev-vdW-DF2": -6.73, "optB88-vdW": -6.86, "spread": "1.07 eV (14%)"}, "vibrations": "calculated", "desorption": {"log10_prefactor_per_second_at_250_C": 17.7, "log10_rate_constant_per_second": {"r²SCAN+rVV10": [-74.0, -56.4, -44.6], "rev-vdW-DF2": [-61.3, -46.2, -35.9], "optB88-vdW": [-62.8, -47.4, -37.0], "spread": [12.7, 10.2, 8.7]}}}, "fastest_reaction_by_r²SCAN+rVV10_at_250_C": {"equation": "RuO₄ → RuO₃* + O*", "doubts": ["Some of these results are doubtful; see the notes after them."], "sort": "scission of its Ru–O bond", "lengths_at_its_top_Å": {"Ru–O, parting": 2.68}, "bader_charge_of_the_gas's_atoms_at_its_end_e": -5.29, "barrier_eV": "Its top lies below the bound state that is given.", "top_eV": {"r²SCAN+rVV10": -8.03, "rev-vdW-DF2": -6.78, "optB88-vdW": -6.97, "spread": "1.25 eV (16%)"}, "reaction_energy_eV": {"r²SCAN+rVV10": -9.37, "rev-vdW-DF2": -8.16, "optB88-vdW": -8.39, "spread": "1.21 eV (13%)"}, "vibrations": "calculated", "notes_on_the_results": {"doubts": ["One of its bonds parts where no saddle was located, so its saddle is that of another stage.", "Its reaction energy is that of a lower form of the product, to which no way was calculated."]}}, "log10_rate_of_the_fastest_reaction_per_site_per_second": {"r²SCAN+rVV10": [4.3, 4.3, 4.2], "rev-vdW-DF2": [4.3, 4.3, 4.2], "optB88-vdW": [4.3, 4.3, 4.2], "spread": [0.0, 0.0, 0.0]}, "notes_on_the_results": {"doubts": ["The bound molecule has a bond far longer than in the gas (Ru–O, by 23%), so it's only loosely called whole."]}}, "SiO₂": {"cell": "1.45 nm², 101 atoms before the gas, 1×1 k-points and 540 eV", "whole_molecule": {"held_by": "no bond or hydrogen bond, going by distances", "shortest_distances_Å": {"its Ru to the face's O": 3.24}, "bader_charge_of_the_bound_molecule_e": -0.02, "binding_energy_eV": {"r²SCAN+rVV10": -0.64, "rev-vdW-DF2": -0.49, "optB88-vdW": -0.7, "HSE06-D3(BJ)": -0.7, "ωB97M-V": -0.62, "spread": "0.21 eV (33%)"}, "vibrations": "calculated", "desorption": {"log10_prefactor_per_second_at_250_C": 15.2, "log10_rate_constant_per_second": {"r²SCAN+rVV10": [8.9, 10.1, 10.9], "rev-vdW-DF2": [10.6, 11.5, 12.1], "optB88-vdW": [8.2, 9.5, 10.4], "HSE06-D3(BJ)": [8.2, 9.6, 10.5], "ωB97M-V": [9.1, 10.3, 11.1], "spread": [2.4, 2.0, 1.7]}}}, "fastest_reaction_by_r²SCAN+rVV10_at_250_C": {"equation": "O–H* + RuO₄ → O–RuO₃(OH)*", "doubts": ["Some of these results are doubtful; see the notes after them."], "sort": "addition of the face's O–H to its oxo ligand", "lengths_at_its_top_Å": {"O–H, parting": 1.39, "H–O, forming": 1.07, "Ru–O, forming": 2.22}, "bader_charge_of_the_gas's_atoms_at_its_end_e": -0.1, "barrier_eV": {"r²SCAN+rVV10": 1.28, "rev-vdW-DF2": 1.2, "optB88-vdW": 1.24, "HSE06-D3(BJ)": 1.5, "ωB97M-V": 1.59, "spread": "0.39 eV (30%)"}, "top_eV": {"r²SCAN+rVV10": 0.64, "rev-vdW-DF2": 0.71, "optB88-vdW": 0.53, "HSE06-D3(BJ)": 0.81, "ωB97M-V": 0.97, "spread": "0.44 eV (69%)"}, "reaction_energy_eV": {"r²SCAN+rVV10": 0.51, "rev-vdW-DF2": 0.62, "optB88-vdW": 0.41, "HSE06-D3(BJ)": 0.64, "ωB97M-V": 0.67, "spread": "0.26 eV (51%)"}, "vibrations": "calculated", "log10_prefactor_per_second_at_250_C": 11.0, "notes_on_the_results": {"doubts": ["By r²SCAN+rVV10 at 250 °C its product mostly falls back, so its rate rests on the assumed further step, and would be higher if that is quicker."]}}, "log10_rate_of_the_fastest_reaction_per_site_per_second": {"r²SCAN+rVV10": [-19.1, -17.8, -16.9], "rev-vdW-DF2": [-20.4, -18.8, -17.7], "optB88-vdW": [-17.9, -16.8, -16.0], "HSE06-D3(BJ)": [-20.7, -19.1, -17.9], "ωB97M-V": [-21.1, -19.4, -18.2], "spread": [3.2, 2.6, 2.2]}}}, "co_reactant_on_the_clean_surface": {"NiSi(010)": {"cell": "1.13 nm², 80 atoms before the gas, 3×3 k-points and 510 eV", "whole_molecule": {"held_by": "no bond or hydrogen bond, going by distances", "shortest_distances_Å": {"its H to the face's Ni": 1.68}, "its_most_stretched_bond": "H–H, by 10%", "bader_charge_of_the_bound_molecule_e": -0.03, "binding_energy_eV": {"r²SCAN+rVV10": -0.33, "rev-vdW-DF2": -0.17, "optB88-vdW": -0.1, "spread": "0.23 eV (70%)"}, "vibrations": "calculated", "desorption": {"log10_prefactor_per_second_at_250_C": 14.9, "log10_rate_constant_per_second": {"r²SCAN+rVV10": [12.1, 12.7, 13.0], "rev-vdW-DF2": ["at once", "at once", "at once"], "optB88-vdW": ["at once", "at once", "at once"]}}}, "fastest_reaction_by_r²SCAN+rVV10_at_250_C": {"equation": "H₂ → H* + H*", "doubts": ["Some of these results are doubtful; see the notes after them."], "sort": "scission of its H–H bond", "lengths_at_its_top_Å": {"H–H, parting": 1.44}, "bader_charge_of_the_gas's_atoms_at_its_end_e": -1.34, "barrier_eV": {"r²SCAN+rVV10": 0.45, "rev-vdW-DF2": 0.42, "optB88-vdW": 0.44, "spread": "0.03 eV (7%)"}, "top_eV": {"r²SCAN+rVV10": 0.12, "rev-vdW-DF2": 0.24, "optB88-vdW": 0.34, "spread": "0.22 eV (183%)"}, "reaction_energy_eV": {"r²SCAN+rVV10": -1.33, "rev-vdW-DF2": -1.05, "optB88-vdW": -1.06, "spread": "0.28 eV (21%)"}, "vibrations": "calculated", "log10_prefactor_per_second_at_250_C": 12.9, "notes_on_the_results": {"doubts": ["Its reaction energy is that of a lower form of the product, to which no way was calculated."]}}, "log10_rate_of_the_fastest_reaction_per_site_per_second": {"r²SCAN+rVV10": [2.7, 2.9, 3.1], "rev-vdW-DF2": [1.2, 1.7, 2.1], "optB88-vdW": [0.1, 0.8, 1.3], "spread": [2.6, 2.1, 1.8]}}}, "comparison": {"about": "These are calculated steps on ideal slabs, and no forecast of whether or where a film grows, even where the methods agree. A rule that we built on such steps called 22 of 50 published cases of selective deposition rightly (44%), where always saying “no selectivity” gets 25. What follows comes from the same states as the rates above. The precursor's uptake is how often an empty site gains it for at least a second. Where the bound molecule stays that long, every collision is assumed to count, less any that a calculated saddle before that state turns back. Otherwise it's the collisions times the chance of its likeliest reaction that leaves its central atom there. It has a range where a product can fall back or carry that atom off, or where the whole molecule, if it ignored its neighbours, would fill most sites but leaves within a second, as the further step that uses that state up takes a second or no time. Where r²SCAN+rVV10 has a by-product leave within that second, its calculated exit is the further step, and gives no range.", "log10_of_the_precursor's_uptake_on_NiSi(010)_over_that_on_SiO₂": {"r²SCAN+rVV10": ["11.3 to 23.4", "10.0 to 22.0", "9.1 to 21.1"], "rev-vdW-DF2": ["12.2 to 24.7", "10.7 to 23.1", "9.6 to 21.9"], "optB88-vdW": ["10.1 to 22.2", "9.0 to 21.1", "8.2 to 20.3"], "spread": [2.5, 2.0, 1.6]}, "at_250_C": "By r²SCAN+rVV10, on NiSi(010) the precursor binds by 7.8 eV and stays, and is assumed to be taken up at every collision, which is an upper limit, as any barrier on its way in is left out. On NiSi(010) its bound state already has a bond far longer than in the gas, and so is partly reacted. On SiO₂ the precursor is taken up by reacting (O–H* + RuO₄ → O–RuO₃(OH)*), at under 10^-10 s⁻¹, or at about 10^-6 s⁻¹ if that product, which can fall back, is used up at once. Its calculated uptake is at least tenfold faster on NiSi(010) by all 3 methods."}, "run_times": {"about": "Measured hours of all the calculations that this pair draws on, most of which other records share. A card is a GPU.", "programs": ["dft", "dft", "PET-MAD-S 1.6.0", "simple-dftd3 1.7"], "r²SCAN+rVV10": {"core_hours": 299.82}, "rev-vdW-DF2": {"core_hours": 19.43}, "optB88-vdW": {"core_hours": 15.43}, "HSE06-D3(BJ)": {"core_hours": 0.04, "card_hours": 0.03}, "ωB97M-V": {"core_hours": 0.08, "card_hours": 0.05}, "searches, and other runs": {"core_hours": 74.21, "card_hours": 0.03}}}